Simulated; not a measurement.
{"what": "Modifying a surface, as before an etch: added Cl, on bare diamond(100), with symmetric dimers (2×1)", "coverage": "16 Cl atoms in the cell, which is 15.8 per nm², or 1 for each (1×1) cell of the unreconstructed face", "series": "The coverage changes, through 2, 4, 8, 12, 16 and 20 in the cell.", "method": "Plane-wave PAW DFT in our DFT code, with a smooth cutoff centred on 570 eV, a Γ-centred 3×3 mesh, a dipole correction, and Gaussian smearing of 0.02 eV, extrapolated to zero. Slabs and gases were relaxed in r²SCAN+rVV10. RPBE, rev-vdW-DF2 and HSE06 are single points on the r²SCAN+rVV10 structures and lattice, and of those only rev-vdW-DF2 has dispersion. The cell keeps the untreated lattice, so a modified layer can be strained. Energies have no zero-point, thermal or spin–orbit terms, and none is a barrier. Each slab's energy had a search for lower electronic states, spin-polarised ones included (a lighter one in HSE06). Each gas is the lowest of a few shapes, in each functional's own lowest spin, which needn't be the measured ground state.", "starting_surface": "C₁₂₈H₁₆, over 101.2 Å². The slab was cut from the bulk crystal, with 8 atomic layers and a back of H-ended dimers. The lowest 3 layers and their H are held. In r²SCAN+rVV10 this slab is slightly lower with weak magnetic moments, which may be an artefact of the functional.", "search": "Basin hopping with short anneals, on the learned potentials PET-MAD-XS and PET-MAD-S (1.6), which have no spin, tried 21,696 structures, with the added atoms on the surface, in its bonds and beneath it. From the lowest, 400 more were tried on another learned potential. The lowest structures from other starting surfaces, at a lower coverage (repeated at other sites), at a neighbouring coverage (after a further search) and with other added elements were also tried here, first on a learned potential. The surface's own atoms could move, but none was added or lost. A structure didn't count if a molecule had come off, if two like added atoms had bonded, if one lay among the held atoms, or if it stood over 6 Å above the starting top. DFT calculated 21 of them and relaxed 18, with PET-MAD-S choosing the optimiser's steps. The lowest in this cell needn't be the real surface's form, nor one that it can reach.", "known_errors": "This kind's check against measurements passed for structures, and missed for energies and levels. In r²SCAN+rVV10, 25 bond lengths of adatoms on metals, Si and Ge were off by a mean 1.3% (0.03 Å), and the commonest site was right in all 30 layers, though for I on Ni(100) the lowest structure was a rebuilt one, and not the measured overlayer. It overbound H, O, Cl and I on metals by a mean 12% of the bond to the free atom (0.41 eV in 14 cases, against a mark of 8%), and by 28% in the four with a halogen. On those 14, rev-vdW-DF2 erred by 12% and RPBE by 5%. They take the lowest calculated coverage, which can be below the measured one. In r²SCAN+rVV10, eight changes of a work function, ionisation energy or electron affinity were off by a mean 38% (0.51 eV, against a mark of 25%), and 11 of 12 measured signs were right. The largest error was 87% (2.6 eV), for O on diamond, where the search found a rebuilt layer that the real surface needn't have. No binding energy was checked on a semiconductor. Against nine measured enthalpies of reactions among main-group gases, the bare electronic energies were off by a mean 2% (0.16 eV) in r²SCAN+rVV10, 8% in RPBE, 5% in rev-vdW-DF2 and 2% in HSE06. Against four of tungsten's fluorides, which also lack spin–orbit coupling, r²SCAN+rVV10 overbound by a mean 7% (0.9 eV). Removal energies haven't been checked against measurements, and aren't etch rates. They can jump by several eV between coverages, with how well the hole heals. Of about 1,600 whose remaining atoms another calculation also reached, a fifth were over 10% lower with the rest in its lowest known form. RPBE's removal energies can be far below the others'. In one test each on Si, TiN and HfO₂, relaxing the slabs in RPBE at its own volume raised them by 1, 5 and 19% (up to 0.65 eV), which closed under a fifth of that difference. A second search, twice as hard and from another seed, ended over 0.05 eV a cell above or below the first in 3 of 78 plain overlayers, and in 33 of 76 rebuilt layers. Those 33 differed by a median 3% of the mean reaction energy (0.04 eV), and four by over 10%. On the same structures and one k-point, VASP differed from our DFT code by a mean 0.7% in both 173 reaction energies (0.01 eV) and 100 removal energies (0.03 eV). Lower structures can still have been missed. A rebuilt layer's shift of levels depends on the structure that its search ended in, which all the methods share. In 76 such layers a second search moved it by a mean 22% (0.24 eV) in r²SCAN+rVV10, and by up to 2 eV, with a change of sign. It moved 78 plain overlayers' shifts by a mean 4%, and seven of those by 0.05 to 0.5 eV.", "lowest_structure_in_r²SCAN+rVV10": "Back bonds broken in the cell: 32. Added atoms that lie beneath a neighbour: 0. Atoms other than H, N, O, S and halogens that lie over 1.2 Å from the starting places that they best match: 30 C (up to 3.6 Å; 16 lifted by over 1.5 Å, and at most 3.4). With so many moved, another matching of the atoms could give far fewer broken and new bonds. New bonds among the surface's own atoms: 16 C–C.", "reaction_energies_eV (negative is downhill)": [{"reaction": "1/2 Cl₂(g) → Cl(surface)", "mean_from_the_starting_surface": {"r²SCAN+rVV10": -1.07, "RPBE": -0.62, "rev-vdW-DF2": -0.91, "HSE06": -0.75}, "methods_on_its_sign": "they agree", "mean_from_12_to_16_in_the_cell": {"r²SCAN+rVV10": 0.16, "RPBE": -0.36, "rev-vdW-DF2": 0.21, "HSE06": 0.59}}, {"reaction": "Cl(g) → Cl(surface)", "mean_from_the_starting_surface": {"r²SCAN+rVV10": -2.38, "RPBE": -1.92, "rev-vdW-DF2": -2.32, "HSE06": -2.05}, "methods_on_its_sign": "they agree"}, {"reaction": "HCl(g) → Cl(surface) + 1/2 H₂(g)", "mean_from_the_starting_surface": {"r²SCAN+rVV10": -0.11, "RPBE": 0.28, "rev-vdW-DF2": -0.05, "HSE06": 0.23}, "methods_on_its_sign": "they disagree, though the two with dispersion agree"}], "taking_off_an_atom": {"about": "The energy to take one atom of the surface into the gas, alone or with ligands from within 5 Å. PET-MAD-S ranked up to 12 unlike atoms that have enough within that reach, mostly with only their own and the nearest others, and DFT relaxed what the easiest of those left behind. That had no further search, so each value is an upper bound on its reaction's energy in this cell. A lone atom was taken from a modified site. Bonds and moves are net changes, since a like atom can drop into the hole. Only these products were tried.", "from_this_surface": [{"leaves_as": "CCl₂(g)", "its_unpaired_electrons_in_r²SCAN+rVV10": 0, "energy_eV": {"r²SCAN+rVV10": 6.43, "RPBE": 4.11, "rev-vdW-DF2": 6.0, "HSE06": 5.96}, "methods_on_the_sign": "they agree", "bonds_cut": {"C–C": 2}, "its_ligands": "It had 2 of its 2 ligands already.", "atoms_tried": 10, "largest_move_of_the_rest_Å": 0.44}, {"leaves_as": "CCl₄(g)", "its_unpaired_electrons_in_r²SCAN+rVV10": 0, "energy_eV": {"r²SCAN+rVV10": 5.42, "RPBE": 2.35, "rev-vdW-DF2": 5.14, "HSE06": 4.03}, "methods_on_the_sign": "they agree", "bonds_cut": {"C–C": 2, "C–Cl": 3}, "net_bonds_gained_by_the_rest": {"C–C": 1}, "its_ligands": "It had 1 of its 4 ligands, and took 3 from other atoms.", "atoms_tried": 10, "largest_move_of_the_rest_Å": 1.57}], "from_the_starting_surface": [{"leaves_as": "C(g)", "its_unpaired_electrons_in_r²SCAN+rVV10": 2, "energy_eV": {"r²SCAN+rVV10": 9.87, "RPBE": 9.75, "rev-vdW-DF2": 10.45, "HSE06": 10.34}, "methods_on_the_sign": "they agree", "bonds_cut": {"C–C": 3}, "atoms_tried": 3, "largest_move_of_the_rest_Å": 0.55, "doubts": ["Some of these results are doubtful; see the notes after them."], "notes_on_the_results": {"doubts": ["In r²SCAN+rVV10 the program warned of: unconfirmed state.", "In RPBE the program warned of: unconfirmed state.", "In rev-vdW-DF2 the program warned of: unconfirmed state."]}}]}, "the_modified_layer": {"about": "All in r²SCAN+rVV10, as means over each group. For the surface's own atoms, two numbers are the values before and after the modification. Bonds are judged by distance. A back bond joins two of the starting surface's atoms, other than H and terminal groups, and counts as broken once it's 25% longer or another atom has gone into it. ICOHP (more negative for a stronger covalent bond, and not a bond energy) and the bond order ICOBI come from our DFT code's own, still provisional projection, and compare only between bonds of the same elements. Bader's charges are left out where their basins are in doubt. Löwdin's depend on the projection, and show only trends.", "added_atoms": [{"atoms": "16 Cl, bonded to 1 C", "height_over_those_Å": 1.39, "Bader_charge_e": -0.19, "Löwdin_charge_e": 0.04, "Cl–C": {"length_Å": 1.766, "range_Å": [1.72, 1.83], "ICOHP_eV": -8.53, "ICOBI": 0.98}}], "lowest_and_highest_added_atom_over_the_starting_top_Å": [-0.12, 4.29], "mean_distance_to_the_nearest_like_added_atom_Å": {"Cl": 3.11}, "the_surface's_atoms": [{"atoms": "5 C, bonded to 1 Cl of the added atoms", "rise_Å": 0.02, "Bader_charge_e": [0.01, 0.12], "change_of_Löwdin_charge_e": -0.03, "back_bonds_an_atom": {"before": 4.0, "kept": 2.0, "broken": 2.0, "new": {"C": 1.0}}, "kept_back_bonds": {"to": "C", "length_Å": [1.511, 1.533], "ICOHP_eV": [-11.3, -10.83], "ICOBI": [0.955, 0.957]}}, {"atoms": "5 lifted C, bonded to 1 Cl of the added atoms", "rise_Å": 3.24, "Bader_charge_e": [0.03, 0.12], "change_of_Löwdin_charge_e": 0.02, "size_of_the_Hirshfeld_moment_μB": [0, 0.06], "back_bonds_an_atom": {"before": 4.0, "kept": 2.0, "broken": 2.0}, "kept_back_bonds": {"to": "C", "length_Å": [1.507, 1.409], "ICOHP_eV": [-11.5, -15.43], "ICOBI": [0.983, 1.334]}}, {"atoms": "3 lifted C, bonded to 2 Cl of the added atoms", "rise_Å": 3.35, "Bader_charge_e": [0.03, 0.26], "change_of_Löwdin_charge_e": 0.07, "back_bonds_an_atom": {"before": 4.0, "kept": 2.0, "broken": 2.0}, "kept_back_bonds": {"to": "C", "length_Å": [1.507, 1.506], "ICOHP_eV": [-11.5, -12.05], "ICOBI": [0.983, 1.011]}}], "broken_back_bonds_in_the_cell": 32, "the_cell's_net_and_summed_absolute_moments_μB": {"before": [0.0, 4.2], "after": [-0.0, 5.7]}}, "levels_eV": {"about": "The edges are the highest filled and lowest empty levels on the mesh, from the vacuum over the top face. The whole slab's are often states of its untreated back, so the upper half's take only levels with a third or more of their weight above about the starting slab's middle, and can jump by 1 eV or more as a level crosses that share. They are a thin slab's, which may be surface states, and aren't the bulk's ionisation energy or electron affinity.", "edges": {"r²SCAN+rVV10": {"before": {"whole_slab": [-5.97, -4.09], "upper_half": [-5.97, -4.09]}, "after": {"whole_slab": [-5.42, -4.67], "upper_half": [-5.42, -4.67]}}, "HSE06": {"before": {"whole_slab": [-6.35, -3.8], "upper_half": [-6.35, -3.8]}, "after": {"whole_slab": [-5.64, -4.48], "upper_half": [-5.64, -4.48]}}}, "rise_of_the_vacuum_level_over_the_held_atoms'_potential": {"r²SCAN+rVV10": 0.27, "RPBE": 0.09, "rev-vdW-DF2": -0.09, "HSE06": 0.3}}, "other_structures": {"others_that_r²SCAN+rVV10_relaxed_to_within_0.01_to_0.2_eV_a_cell": 10, "some_with_other_sites_or_bonds (which needn't be the next lowest)": [{"r²SCAN+rVV10_energy_above_this_one_eV_a_cell": 0.77, "added_atoms": "16 Cl bonded to 1 C. Broken bonds of the surface's own: 20. New ones: 8."}]}, "structure": {"about": "Relaxed in r²SCAN+rVV10, in Cartesian Å, and without its 64 deepest atoms.", "cell": [[10.062, 0.0, 0.0], [0.0, 10.062, 0.0], [0.0, 0.0, 27.0]], "added": ["Cl 8.80 9.99 13.32", "Cl 3.77 0.30 13.29", "Cl 1.17 4.86 13.27", "Cl 6.38 4.87 13.27", "Cl 8.80 6.52 12.88", "Cl 3.77 6.42 12.84", "Cl 6.20 8.60 12.77", "Cl 1.35 8.60 12.77", "Cl 1.13 1.60 12.51", "Cl 6.42 1.60 12.51", "Cl 3.77 3.42 12.51", "Cl 3.77 2.42 8.99", "Cl 3.77 7.43 8.94", "Cl 8.80 7.40 8.92", "Cl 6.65 2.34 8.91", "Cl 0.89 2.34 8.91"], "others": ["C 3.77 5.03 11.68", "C 6.30 10.04 11.68", "C 1.25 10.04 11.68", "C 8.80 9.94 11.60", "C 3.77 0.09 11.58", "C 6.31 5.14 11.57", "C 1.24 5.14 11.57", "C 8.80 5.50 11.50", "C 2.46 5.11 10.92", "C 5.08 5.10 10.92", "C 7.58 9.93 10.91", "C 10.03 9.93 10.91", "C 2.54 10.05 10.91", "C 5.01 10.05 10.91", "C 7.56 5.21 10.89", "C 10.05 5.21 10.89", "C 7.57 9.89 9.51", "C 10.04 9.89 9.51", "C 2.52 9.90 9.51", "C 5.03 9.90 9.51", "C 2.49 5.04 9.49", "C 5.06 5.04 9.49", "C 7.55 4.97 9.48", "C 10.06 4.97 9.48", "C 6.29 9.79 8.83", "C 1.26 9.79 8.83", "C 3.77 9.91 8.82", "C 8.80 9.97 8.82", "C 3.77 4.98 8.82", "C 8.80 4.84 8.81", "C 6.29 5.00 8.80", "C 1.26 5.00 8.80", "C 3.77 4.61 7.37", "C 6.29 4.61 7.36", "C 1.25 4.61 7.36", "C 8.80 9.64 7.36", "C 3.77 9.62 7.35", "C 6.29 9.58 7.35", "C 1.26 9.58 7.35", "C 8.80 4.55 7.34", "C 3.77 2.98 7.32", "C 6.33 2.98 7.30", "C 1.22 2.98 7.30", "C 8.80 8.00 7.29", "C 3.77 8.00 7.28", "C 6.29 8.03 7.22", "C 1.26 8.03 7.22", "C 8.80 3.00 7.18", "C 5.03 4.96 6.54", "C 2.51 4.96 6.54", "C 5.03 9.98 6.54", "C 2.52 9.98 6.54", "C 7.55 9.99 6.54", "C 10.06 9.99 6.54", "C 7.55 4.96 6.53", "C 0.00 4.96 6.53", "C 5.04 2.61 6.53", "C 2.51 2.61 6.53", "C 7.55 7.65 6.50", "C 0.00 7.65 6.50", "C 5.03 7.64 6.50", "C 2.51 7.64 6.50", "C 7.55 2.62 6.46", "C 10.06 2.63 6.46", "C 5.03 1.26 5.75", "C 2.51 1.26 5.75", "C 7.55 6.29 5.74", "C 10.06 6.29 5.74", "C 5.03 6.29 5.74", "C 2.52 6.29 5.74", "C 7.54 1.26 5.73", "C 0.00 1.26 5.73", "C 5.03 3.81 5.52", "C 2.51 3.81 5.52", "C 7.55 8.85 5.50", "C 10.06 8.85 5.50", "C 5.03 8.84 5.50", "C 2.52 8.84 5.50", "C 7.54 3.82 5.49", "C 0.00 3.82 5.49"]}, "run_times": ["r²SCAN+rVV10 relaxation of the starting surface in our DFT code, with other functionals' single points (144 atoms): 2,129 s on 16 vCPUs (AMD EPYC).", "r²SCAN+rVV10 relaxations of a gas in our DFT code, with other functionals' single points, 7 runs (1 to 5 atoms): 29 to 368 s each on 8 vCPUs (AMD EPYC).", "relaxations with the treatment undone, on the learned potential PET-MAD-S (1.6): 49 s on 16 vCPUs (AMD EPYC).", "r²SCAN+rVV10 relaxations of the surfaces that products leave behind, in our DFT code, with other functionals' single points, 2 runs (143 to 155 atoms): 2,890 to 4,324 s each on 16 vCPUs (AMD EPYC).", "HSE06 single points in our DFT code, from r²SCAN+rVV10's states (143 atoms): 88 s on one H200.", "basin hopping on the learned potentials PET-MAD-XS and PET-MAD-S (1.6), 2 runs (160 atoms): 5,809 to 6,375 s each on 16 vCPUs (Intel Xeon).", "basin hopping on the learned potentials PET-MAD-XS and PET-MAD-S (1.6) (160 atoms): 6,665 s on 32 vCPUs (AMD EPYC).", "random changes to structures, with no calculation, 2 runs: 14 to 17 s each on 4 vCPUs (Intel Xeon).", "relaxations with a learned potential, and not DFT, 5 runs (160 atoms): 3 to 36 s each on one shared H100.", "r²SCAN+rVV10 relaxations of a coverage's candidates in our DFT code, with other functionals' single points, 2 runs (160 atoms): 1,760 to 10,258 s each on 16 vCPUs (AMD EPYC, AMD EPYC 9755).", "HSE06 single points in our DFT code, from r²SCAN+rVV10's states (155 atoms): 116 s on one H100."]}